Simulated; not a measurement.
{"formula": "Sr3Ag7Sb4", "space_group": "C2/m", "property": "electric field gradients and quadrupole couplings", "method": {"name": "r²SCAN", "program": "dft", "known_error": "In our tests on 74 crystals, 83 quadrupole couplings of various elements lay typically 10% from the measured ones, and within 25% four times in five, though small ones can be far off."}, "notes": ["The gradients are for atoms at rest. Vzz is the tensor's principal value of largest size. A coupling is the size of eQVzz/h, for the isotope's tabulated quadrupole moment Q (Stone, IAEA, INDC(NDS)-0833, 2021). A site's number counts its element's sites in the structure's order.", "Spin–orbit coupling is left out, which can move the gradients at and beside Sb. In our tests it moved some heavy elements' by next to nothing, and Bi's in Bi₂Se₃ by over half."], "caution": "Some of these results are doubtful; see the notes after them.", "structure": {"cell": {"a": 17.228, "b": 4.815, "c": 9.983, "beta": 124.52}, "sites": [["Sr", "2a", 0, 0, 0], ["Sr", "4i", 0.2921, 0, 0.2936], ["Ag", "2c", 0, 0, 0.5], ["Ag", "4i", 0.138, 0, 0.4146], ["Ag", "4i", 0.3458, 0, 0.9957], ["Ag", "4i", 0.4947, 0, 0.6556], ["Sb", "4i", 0.1296, 0, 0.8368], ["Sb", "4i", 0.3474, 0, 0.7148]], "relaxed_in": "r²SCAN", "starting_structure": "a calculated one from the Alexandria database"}, "values": {"sites": {"Sr1": {"Vzz_1e21_V_per_m2": -1.11, "asymmetry": 0.66, "isotope": "87Sr", "quadrupole_coupling_size_MHz": 8.15, "highest_NQR_line_MHz": 1.31}, "Sr2": {"Vzz_1e21_V_per_m2": 2.42, "asymmetry": 0.04, "isotope": "87Sr", "quadrupole_coupling_size_MHz": 17.8, "highest_NQR_line_MHz": 2.97}, "Ag1": {"Vzz_1e21_V_per_m2": 8.21, "asymmetry": 0.01}, "Ag2": {"Vzz_1e21_V_per_m2": -6.08, "asymmetry": 0.49}, "Ag3": {"Vzz_1e21_V_per_m2": 5.68, "asymmetry": 0.14}, "Ag4": {"Vzz_1e21_V_per_m2": 3.34, "asymmetry": 0.85}, "Sb1": {"Vzz_1e21_V_per_m2": -18.2, "asymmetry": 0.93, "Vzz_axis": "at 69° to its shortest bond (to Ag)", "isotope": "121Sb", "quadrupole_coupling_size_MHz": 239, "highest_NQR_line_MHz": 64.0}, "Sb2": {"Vzz_1e21_V_per_m2": 12.4, "asymmetry": 0.02, "Vzz_axis": "at 59° to its shortest bond (to Ag)", "isotope": "121Sb", "quadrupole_coupling_size_MHz": 162, "highest_NQR_line_MHz": 48.7}}}, "ground_state": {"method": "r²SCAN", "program": "dft", "energy_above_hull_meV_per_atom": 62, "magnetic_order": "none"}, "notes_on_the_results": {"notes": ["By Löwdin's projections, Sb1's p orbital along the axis of Vzz holds 1.41 electrons, and the two across it 1.28 each on average; Sb2's p orbital along the axis of Vzz holds 1.28 electrons, and the two across it 1.38 each on average. These counts move charge from anions to cations, so they compare only between sites with like neighbours, and to about 0.03 electron. In our tests an imbalance of under 0.2 electron followed the gradient poorly.", "At Sr1, Sr2, Ag1, Ag2, Ag3 and Ag4, a coarser mesh of k-points may change the gradient by up to a quarter, or by 0.04 × 10²¹ V/m² where it is small.", "Where the asymmetry is near 1, Vzz's sign and axis say little."]}, "run_times": {"this_property": ["r²SCAN single point with electric field gradients, 2 runs (14 atoms): 25 s (240 k-points) and 58 s (640 k-points) on 16 vCPUs (Intel Xeon).", "r²SCAN single point (14 atoms, 240 k-points): 27 s on 16 vCPUs (Intel Xeon).", "Together these used 29 vCPU-minutes."]}}